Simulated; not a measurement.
{"formula": "Rb2CrO4", "space_group": "Pnma", "property": "band gap", "method": {"name": "HSE06, without phonons or spin–orbit coupling, but for the values that name the coupling", "program": "dft", "known_error": "We have no test on chromates, and in our tests on 35 oxides of other early transition metals with wide gaps, HSE06 lay 1.0 eV above the measured edge of absorption on average."}, "notes": ["The chromate ion also absorbs light below this gap, by an excitation within the ion, so the gap is no edge of absorption."], "values": {"band_gap_eV": 4.6, "gap_type": "direct", "valence_top_at": "Γ", "conduction_bottom_at": "Γ", "least_direct_gap_eV": 4.6, "band_gap_with_spin_orbit_eV": 4.6}, "structure": {"cell": {"a": 8.007, "b": 6.042, "c": 10.714}, "sites": [["Rb", "4c", 0.0161, 0.25, 0.1964], ["Rb", "4c", 0.3327, 0.25, 0.9106], ["Cr", "4c", 0.2666, 0.25, 0.5786], ["O", "4c", 0.2053, 0.25, 0.4319], ["O", "4c", 0.471, 0.25, 0.5863], ["O", "8d", 0.1928, 0.0279, 0.6476]], "relaxed_in": "r²SCAN", "starting_structure": "a measured one from the Crystallography Open Database"}, "ground_state": {"method": "r²SCAN", "program": "dft", "energy_above_hull_meV_per_atom": 0, "band_gap_eV": 3.42, "magnetic_order": "none"}, "notes_on_the_results": {"notes": ["Spin–orbit coupling doesn't change the gap in r²SCAN on this structure, and so is taken not to change HSE06's."]}, "run_times": {"this_property": ["HSE06 single point with band energies (28 atoms, 12 k-points, bands at 6 k-points): 36 s on 16 vCPUs (AMD EPYC).", "r²SCAN+SOC single point with band energies (28 atoms, 24 k-points, with a search for the band edges over many further k-points): 29 s on 16 vCPUs (AMD EPYC).", "Together these used 17 vCPU-minutes.", "Of these, the runs added for a study of the band edges with spin–orbit coupling (methods run: r²SCAN+SOC) used 7.7 vCPU-minutes.", "A calculation may also rest on runs that weren't added for it."]}}